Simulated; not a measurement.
{"formula": "Pt2Si", "space_group": "I4/mmm", "property": "the formation energy and the cohesive energy", "method": {"name": "the RPA on formation and cohesion, starting from the crystal as relaxed in r²SCAN", "program": "VASP 6.6.1", "as_run": ["VASP calculated the energy by the RPA, with exact exchange, on r²SCAN's orbitals, for the structure that r²SCAN relaxed, and moved no atom."], "by_quantity": ["formation energy, cohesive energy: RPA"], "in_general": "Exact exchange plus correlation in the random-phase approximation (RPA), on r²SCAN's orbitals, for the relaxed crystal, its elements and most free atoms, without vibrations. It takes metals and magnets. In our tests it missed 41 measured formation enthalpies by 0.05 eV per atom on average, and r²SCAN by 0.07. Twelve light insulators' cohesive energies were 0.1 to 0.4 eV per atom below the measurements in Goldzak et al. (2022). VASP gives the exchange and correlation energies. In a second check, our DFT code repeats them for the crystal and most elements, but no free atom. Our own scripts combine and extrapolate runs with several cutoffs, k-meshes, boxes and frozen cores.", "caveats": ["The error is judged from the changes with the k-mesh and from tests against a second program. The cohesive energy's error also has an allowance for the free atoms, which is largest, and partly a guess, for an open d shell. Both errors leave out the RPA's own error.", "The RPA's orbitals, r²SCAN's and not PBEsol's, were chosen here partly because they matched measured energies and volumes slightly better, in tests that may have included this crystal."]}, "notes": ["VASP calculated the energy by the RPA, with exact exchange, on r²SCAN's orbitals, for the structure that r²SCAN relaxed, and moved no atom.", "The exact exchange has a correction for the frozen outer core of Si, from separate runs with and without those shells in the valence.", "The error is judged from the changes with the k-mesh and from tests against a second program. The cohesive energy's error also has an allowance for the free atoms, which is largest, and partly a guess, for an open d shell. Both errors leave out the RPA's own error. Between two forms of one formula the elements cancel, which usually leaves an error of 0.01 to 0.025 eV per atom. The calculations went as far as 128 k-points for Pt₂Si, with reduced cutoffs on the finest mesh."], "values": {"formation_energy_by_the_RPA_in_eV_per_atom": -0.66, "cohesive_energy_by_the_RPA_in_eV_per_atom": 5.87}, "structure": {"cell": {"a": 3.945, "c": 5.952}, "sites": [["Pt", "4d", 0, 0.5, 0.25], ["Si", "2a", 0, 0, 0]], "relaxed_in": "r²SCAN", "starting_structure": "a measured one from the Crystallography Open Database"}, "notes_on_the_results": {"notes": ["Formation energy by the RPA: −0.66 ± 0.03 eV per atom, from fcc Pt (space group Fm-3m) and Si (space group Fd-3m), whose energies were found beforehand. Solid Pt and Si are as r²SCAN+rVV10 relaxed them.", "r²SCAN itself gives a formation energy of −0.769 eV per atom.", "Cohesive energy by the RPA: 5.87 ± 0.18 eV per atom, from free atoms, without zero-point motion. For comparison, it gives 5.6 ± 0.3 for fcc Pt and 4.46 for Si, in eV per atom.", "r²SCAN itself gives a cohesive energy of 6.11 eV per atom. On the same structure as the RPA, exact exchange alone gives 2.2 eV per atom. All of these leave out spin–orbit coupling, which lowers a free atom of Pt, whose shell is open. That alone would make a measured cohesive energy lower, by up to about 0.36 eV per atom."], "on_the_method": {"uncertainty_of_the_calculation": {"formation energy": "0.03 eV per atom", "cohesive energy": "0.18 eV per atom"}}}, "run_times": {"this_calculation": ["Choice of k-meshes: 1 s on 4 vCPUs (Intel Xeon).", "VASP, r²SCAN ground state (3 atoms, 18×18×18 k-mesh): 89 s on 16 vCPUs (AMD EPYC).", "VASP, RPA@r²SCAN total energy with its ground state (3 atoms, 3×3×3 k-mesh, 400 eV cutoff, all bands, 267 eV response cutoff): 3.0 min on 16 vCPUs (AMD EPYC).", "VASP, EXX@r²SCAN energy with its ground state, 2 runs (3 atoms, 3×3×3 k-mesh): 17 to 21 s each on 16 vCPUs (AMD EPYC).", "VASP, RPA@r²SCAN total energy at reduced cutoffs with its ground state, 3 runs (3 atoms, 320 eV cutoff, bands to 220 eV, 150 eV response cutoff): from 34 s (3×3×3 k-mesh) to 4.5 min (128 k-points) on 16 vCPUs (AMD EPYC), summing to 6.5 min.", "Together these used 3.1 vCPU-hours."]}}